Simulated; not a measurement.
{"formula": "RbHg2", "space_group": "Imma", "property": "Bader charges", "method": {"name": "r²SCAN, with Bader's analysis of the density", "program": "our DFT code", "known_error": "In our tests on over 100 crystals, our DFT code's and VASP's mean charges of an element differed by 0.01 e in the median, and by about 0.3 e at most, in perchlorates, where our DFT code's match a calculation with all the electrons."}, "notes": ["A Bader charge is not an oxidation state: in a salt it's usually smaller, and in an alloy it also counts how the atoms share the space.", "Our own script averages the atoms' charges, and gives any maximum of the density on a bond between two like atoms of a non-metal or metalloid to those atoms.", "Electrons between the atoms, as in an electride, count as an atom's unless the density has a maximum there.", "The values leave out spin–orbit coupling."], "caution": "The crystal's structure or ground state is in some doubt; see the notes after the results.", "structure": {"cell": {"a": 5.357, "b": 8.371, "c": 9.297}, "sites": [["Rb", "4e", 0, 0.25, 0.0537], ["Hg", "8h", 0, 0.0629, 0.6637]], "relaxed_in": "r²SCAN", "starting_structure": "a calculated one from the Materials Project"}, "values": {"mean_charges_e": {"Rb": 0.73, "Hg": -0.37}, "mean_basin_volumes_Å3": {"Rb": 29.8, "Hg": 37.2}}, "ground_state": {"method": "r²SCAN", "program": "our DFT code", "energy_above_hull_meV_per_atom": 0, "magnetic_order": "none"}, "notes_on_the_results": {"notes": ["The remaining notes are on the crystal's structure and ground state.", "Learned potentials relaxed some other structures of this formula and put them higher, and DFT didn't calculate them, so one may still be lower."]}, "run_times": {"this_property": ["Our DFT code, r²SCAN single point with Bader charges (6 atoms, 500 k-points): 20 s on 4 vCPUs (AMD EPYC)."]}}